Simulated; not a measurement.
{"formula": "Sr2RhPdZn", "space_group": "Imm2", "property": "optical response and colour of a metal", "method": {"name": "r²SCAN", "program": "dft", "known_error": "In our tests on 21 metals, its reflectance near 633 nm missed the measured one by 4 percentage points in the median, but by 19 to 28 in copper, TiN and AuAl₂, and in an earlier test by 38 in VN."}, "notes": ["The spectrum is that of independent particles, without local fields or spin–orbit coupling. The free electrons' damping isn't calculated, but taken as 0.1 eV. The transitions between bands are smeared by 0.1 eV, and their lifetimes, which would smooth peaks and dips, are left out.", "A reflectance is a flat surface's at normal incidence, and the colour is that of its mirror reflection in daylight. They and ε are means over polarisations. The film is free-standing and has that mean ε, and the sunlight is AM1.5G. The sphere is far smaller than the wavelength, and a value for a range is a mean over photon energy. The dip is the lowest clear local minimum from 390 to 750 nm, and its place is only rough.", "The lowest plasmon is taken as the first energy at which ε₁ rises through zero with an ε₂ under 2, or under 5 if that zero is sharp. The strongest peak of energy loss can lie far higher."], "structure": {"cell": {"a": 4.283, "b": 9.24, "c": 5.865}, "sites": [["Sr", "4d", 0, 0.3032, 0], ["Rh", "2a", 0, 0, 0.2453], ["Pd", "2a", 0, 0, 0.7481], ["Zn", "2b", 0, 0.5, 0.513]], "relaxed_in": "r²SCAN", "starting_structure": "a calculated one from the Open Quantum Materials Database"}, "values": {"unscreened_plasma_energy_of_free_electrons_eV": 4.23, "least_unscreened_plasma_energy_over_polarisations_eV": 3.44, "polarisation_of_plasmon_and_onset": "along a", "lowest_plasmon_eV": 6.79, "interband_onset_eV": null, "reflectance_percent": {"450 nm": 45, "550 nm": 45, "633 nm": 50, "650 nm": 50}, "permittivity_at_633_nm": {"ε1": -2.1, "ε2": 12}, "dip_in_reflectance": {"wavelength_nm": 500, "reflectance_percent": 44}, "interband_ε2": {"0.5 eV": 32, "0.75 eV": 27, "1 eV": 19, "1.25 eV": 16, "1.5 eV": 16, "2 eV": 12, "3 eV": 9.0, "5 eV": 3.5}, "plasmonic_quality_−ε1/ε2_at_633_nm": 0.17, "colour_CIELAB": {"L*": 73, "a*": 4, "b*": 2, "C*": 4}, "sunlight_absorbed_by_an_opaque_piece_percent": 47, "daylight_through_a_10_nm_film_percent": 39, "width_of_hyperbolic_range_eV": 0.0, "absorption_of_a_small_sphere_in_water_um2_per_um3": {"400 to 700 nm": 21, "700 to 1350 nm": 7.8}, "mean_interband_ε2_from_800_to_2500_nm": 21}, "ground_state": {"method": "r²SCAN", "program": "dft", "energy_above_hull_meV_per_atom": 0, "magnetic_order": "none"}, "notes_on_the_results": {"notes": ["The free electrons' plasma energy is 4.23 eV (4.8 along a, 3.4 along b and 4.3 along c). The plasmon is given for light polarised along a, where the crystal conducts best. With the transitions between bands, the lowest plasmon lies at 6.79 eV, where that polarisation's ε₁ rises through zero and ε₂, with the free electrons' part, is 1.8. By axis, the lowest plasmons are: 6.79 eV along a, none under 8 eV (a zero at 1.09 eV is too damped) along b and 6.10 eV (a zero at 2.20 eV is too damped) along c.", "Up to 8 eV, the mean ε₂ of the transitions between bands has a local peak of 32 at 0.5 eV. For light polarised along a, the ε₂ of the transitions between bands is already over 1 at 0.3 eV, the lowest energy that is looked at, so no onset is given. A clear window, in which it stays under 1 just above the plasmon, is looked for only where the plasmon lies under 5 eV.", "At 633 nm, by axis, ε is −7.4 + 13i along a, 2.5 + 11i along b and −1.3 + 12i along c. Depending on the polarisation, it reflects 61% along a, 41% along b and 48% along c, a contrast of 20 points.", "The absorption of a small sphere of it in water has no strong, clear peak between 0.5 and 5 eV, but rises to 116 μm² per μm³ by 5 eV. The sphere's plasmon needs ε₁ near −3.5 and a small ε₂.", "From 1.09 eV to 4.15 eV, ε₁ is negative for one polarisation and positive for another, and that is the widest of several such stretches. But to count as hyperbolic it has to be larger in size than ε₂ in both, and no such range is 0.05 eV wide. Within that stretch it comes nearest at 1.60 eV, where ε is −14 + 18i along a, 7.5 + 9.6i along b and −4.1 + 15i along c."]}, "run_times": {"this_property": ["r²SCAN single point with independent-particle optics (5 atoms, 576 k-points, 54 empty bands): 13 min on 4 vCPUs (AMD EPYC)."]}}